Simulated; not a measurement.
{"formula": "C18H6Mg3O12", "space_group": "R-3", "property": "band gap", "method": {"name": "HSE06, without phonons or spin–orbit coupling, but for the values that name the coupling", "program": "dft"}, "notes": ["Coordinates of k are in the reciprocal axes of the conventional cell."], "structure": {"cell": {"a": 8.488, "c": 17.841}, "sites": [["Mg", "3a", 0, 0, 0], ["Mg", "6c", 0, 0, 0.1619], ["H", "18f", 0.0038, 0.2934, 0.41], ["C", "18f", 0.0017, 0.1649, 0.4059], ["C", "18f", 0.0022, 0.1653, 0.5938], ["C", "18f", 0.0021, 0.3294, 0.9123], ["O", "18f", 0.0024, 0.2, 0.2197], ["O", "18f", 0.0034, 0.1815, 0.9233]], "relaxed_in": "r²SCAN+rVV10", "starting_structure": "a measured one from the Crystallography Open Database"}, "values": {"band_gap_eV": 4.33, "gap_type": "indirect", "valence_top_at": "zone-boundary point k = (0, 0.5, 1)", "conduction_bottom_at": "zone-boundary point k = (0.5, 0, 0.5)", "least_direct_gap_eV": 4.36, "least_direct_gap_at": "zone-boundary point k = (0, 0.5, 1)", "band_gap_with_spin_orbit_eV": 4.33}, "ground_state": {"method": "r²SCAN+rVV10", "program": "dft", "energy_above_hull_meV_per_atom": 174, "band_gap_eV": 3.52, "magnetic_order": "none"}, "notes_on_the_results": {"notes": ["Spin–orbit coupling doesn't change the gap in r²SCAN on this structure, and so is taken not to change HSE06's.", "The remaining notes are on the crystal's structure and ground state.", "The crystal's relaxation began in space group P-1 with 39 atoms in the primitive cell, and ended within 0.03 Å of the higher symmetry of space group R-3."], "on_the_method": {"known_error": "In our tests on crystals other than halides to which it gave 4 to 6 eV, HSE06 missed 14 measured band gaps by 0.4 eV on average, nearly always too narrow, and 28 edges of absorption by as much, either way."}}, "run_times": {"this_property": ["HSE06 single point with band energies (39 atoms, 3×3×3 k-mesh, bands at 10 k-points): 46 s on 16 vCPUs (AMD EPYC).", "r²SCAN single point, 2 runs (39 atoms): 8 s (3×3×3 k-mesh) and 20 s (5×5×5 k-mesh) on 16 vCPUs (AMD EPYC).", "r²SCAN single point with band energies, 3 runs (39 atoms, 3×3×3 k-mesh): from 12 s (bands at 45 k-points) to 18 s (bands at 126 k-points) on 16 vCPUs (AMD EPYC), summing to 46 s.", "r²SCAN+SOC single point with band energies (39 atoms, 3×3×3 k-mesh, with a search for the band edges over many further k-points): 29 s on 16 vCPUs (AMD EPYC).", "Together these used 40 vCPU-minutes.", "Of these, the runs added for a study of the band edges with spin–orbit coupling (methods run: r²SCAN, r²SCAN+SOC) used 27 vCPU-minutes.", "A calculation may also rest on runs that weren't added for it."]}}